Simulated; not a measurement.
{"material": "amorphous Al₀.₆Si₀.₄O₁.₇ on monolayer MoS₂", "family": "amorphous insulators on monolayer channels", "design": {"channel": "MoS2", "host": "Al", "guest": "Si", "share": 0.4, "nitrogen": 0}, "what": "one cell of amorphous Al₀.₆Si₀.₄O₁.₇", "formula": "Al26O73Si17", "method": "Quenched from the melt with the learned potential PET-MAD, which also gave the vibrations, and relaxed with its cell in r²SCAN (our DFT code). The gap with vibrations is from one snapshot, so its difference from the gap at rest is noisy. A gap is at Γ. It passes over one filled level for every 20 anions, and up to as many empty ones that are spread over fewer than ten atoms. The optical permittivity is from r²SCAN in VASP.", "check_against_measurements": {"summary": "This method failed its check, against 20 barriers for holes by photoemission on MoS₂ and WS₂ of one or more layers. A change of insulator was 1.31 eV off (root mean square), where 0.5 was allowed and predicting no change gives 1.28. The values were 1.0 eV off, and the worst, one each of TiO₂ and ZnO, 2.5 eV. Three changes of channel on silica were 0.95 eV off, against 0.57. Six conduction edges by internal photoemission were from 0.4 eV too low to 1.4 eV too high. These figures are from before hydrogen was tethered to the anions in the melt. The channel's gap, which the barrier for electrons subtracts, is unchecked, as are the density, the permittivity and the bonds.", "properties": {}}, "caveats": ["By our own rule, a cell is partly crystallised if its cations' strongest Bragg peak is over half a perfect crystal's. Glassy ones have 0.15 to 0.4 of it, and some lie between.", "The hybrid's gaps of these glasses can miss those of real films by about 2 eV either way. Silica's is 9.9 eV against a measured 8.9 (Afanas'ev and Stesmans, 2000)."], "quench_ps": 14.1, "partly_crystallised": false, "density_g_cm3": 2.431, "optical_permittivity_zz": 2.325, "gap_ev": {"r2scan": 4.564, "hse06": 5.659, "dielectric_dependent_pbe0": 8.269, "dielectric_dependent_pbe0_with_vibrations": 7.881}, "cations": {"Al": {"anions_around": 4.154, "median_bond_angstrom": 1.777}, "Si": {"anions_around": 4.0, "median_bond_angstrom": 1.615}}, "largest_force_left_ev_angstrom": 0.048, "structure_from_learned_potential": {"lattice_angstrom": [[11.684, 0.0, 0.0], [0.0, 11.684, 0.0], [0.0, 0.0, 11.684]], "sites_fractional": [["O", 0.4126, 0.7819, 0.0888], ["O", 0.0151, 0.1085, 0.7729], ["O", 0.0263, 0.9696, 0.0886], ["O", 0.5939, 0.3012, 0.0518], ["Al", 0.2733, 0.2811, 0.6086], ["O", 0.804, 0.1305, 0.7197], ["O", 0.2283, 0.0712, 0.9352], ["Al", 0.047, 0.4204, 0.1815], ["Si", 0.1022, 0.0696, 0.6728], ["Al", 0.6837, 0.9328, 0.4844], ["O", 0.378, 0.2425, 0.1133], ["Al", 0.1028, 0.0235, 0.4354], ["Al", 0.1461, 0.7756, 0.3584], ["O", 0.425, 0.0337, 0.7415], ["Al", 0.8627, 0.7908, 0.6089], ["O", 0.8522, 0.2577, 0.4171], ["Al", 0.8929, 0.0387, 0.0325], ["Si", 0.9296, 0.6504, 0.2743], ["Al", 0.1452, 0.8343, 0.8006], ["Al", 0.6941, 0.5408, 0.6185], ["O", 0.4359, 0.8271, 0.66], ["O", 0.0704, 0.9146, 0.3308], ["O", 0.8158, 0.8529, 0.7464], ["O", 0.8052, 0.6281, 0.3307], ["Al", 0.7474, 0.9997, 0.7539], ["Si", 0.1247, 0.7019, 0.5971], ["O", 0.5612, 0.2274, 0.6793], ["O", 0.6274, 0.7969, 0.4187], ["O", 0.8219, 0.9448, 0.1485], ["O", 0.3911, 0.1989, 0.5304], ["O", 0.2805, 0.363, 0.9448], ["Al", 0.2935, 0.9976, 0.8284], ["O", 0.9877, 0.156, 0.0094], ["Si", 0.5419, 0.4637, 0.4121], ["Si", 0.4845, 0.9496, 0.6357], ["O", 0.5042, 0.3857, 0.5225], ["Si", 0.381, 0.3577, 0.8539], ["Si", 0.8815, 0.8412, 0.8747], ["O", 0.0668, 0.3608, 0.0361], ["O", 0.1785, 0.9652, 0.7315], ["O", 0.8201, 0.8938, 0.5108], ["O", 0.2498, 0.0211, 0.4572], ["O", 0.6164, 0.1944, 0.465], ["O", 0.2026, 0.7237, 0.7156], ["O", 0.9826, 0.3031, 0.2421], ["Al", 0.7584, 0.0625, 0.2299], ["Si", 0.129, 0.4762, 0.4845], ["O", 0.9564, 0.2779, 0.6348], ["O", 0.9186, 0.2937, 0.8524], ["O", 0.4182, 0.632, 0.7959], ["O", 0.7502, 0.1105, 0.059], ["O", 0.2933, 0.8481, 0.8591], ["Si", 0.3501, 0.8491, 0.192], ["Al", 0.7785, 0.804, 0.1018], ["O", 0.7712, 0.6717, 0.5766], ["O", 0.6293, 0.5584, 0.748], ["Si", 0.9577, 0.2052, 0.3318], ["O", 0.8317, 0.7575, 0.9698], ["O", 0.462, 0.8748, 0.2796], ["O", 0.906, 0.7693, 0.1945], ["O", 0.5188, 0.0839, 0.0498], ["Al", 0.7249, 0.2614, 0.1018], ["Al", 0.8956, 0.3615, 0.531], ["O", 0.9783, 0.5485, 0.1959], ["Al", 0.6402, 0.0198, 0.9908], ["O", 0.038, 0.0117, 0.5678], ["O", 0.2193, 0.3735, 0.5087], ["O", 0.6303, 0.0506, 0.8441], ["O", 0.7684, 0.4245, 0.5702], ["O", 0.4507, 0.2274, 0.8942], ["O", 0.2109, 0.4126, 0.1909], ["O", 0.9017, 0.0838, 0.2757], ["O", 0.7097, 0.2049, 0.2427], ["O", 0.1238, 0.5648, 0.5911], ["Al", 0.5494, 0.7577, 0.0442], ["Al", 0.2899, 0.4773, 0.3015], ["Al", 0.5246, 0.1434, 0.7897], ["Si", 0.4887, 0.2178, 0.0349], ["O", 0.6288, 0.9608, 0.6324], ["O", 0.3921, 0.1268, 0.3188], ["Al", 0.9676, 0.9164, 0.2199], ["Si", 0.5946, 0.8505, 0.2924], ["O", 0.4848, 0.4437, 0.8787], ["Al", 0.2275, 0.3125, 0.0735], ["O", 0.003, 0.7548, 0.6338], ["Al", 0.1253, 0.0769, 0.0406], ["O", 0.1906, 0.7709, 0.4996], ["O", 0.1855, 0.1748, 0.1382], ["O", 0.1878, 0.5443, 0.3776], ["Al", 0.7137, 0.6686, 0.4359], ["Si", 0.3689, 0.0817, 0.4451], ["O", 0.0169, 0.829, 0.8666], ["Al", 0.3201, 0.117, 0.1895], ["O", 0.1958, 0.1664, 0.6528], ["O", 0.0017, 0.4342, 0.4574], ["O", 0.2994, 0.9734, 0.1563], ["O", 0.6037, 0.5722, 0.4799], ["O", 0.0212, 0.695, 0.3643], ["O", 0.841, 0.9742, 0.9066], ["O", 0.4312, 0.4915, 0.3337], ["Si", 0.9183, 0.2053, 0.7426], ["O", 0.6434, 0.8744, 0.0147], ["O", 0.8438, 0.332, 0.0565], ["O", 0.6468, 0.7687, 0.1899], ["Al", 0.7048, 0.2754, 0.3759], ["Si", 0.5314, 0.5718, 0.8446], ["Al", 0.3503, 0.75, 0.7542], ["O", 0.2554, 0.7733, 0.2564], ["O", 0.0702, 0.1614, 0.3922], ["O", 0.6392, 0.4018, 0.3387], ["Si", 0.5264, 0.2525, 0.5507], ["O", 0.5746, 0.6427, 0.957], ["O", 0.4655, 0.996, 0.5054], ["O", 0.3449, 0.3386, 0.7248], ["O", 0.6678, 0.9731, 0.3223], ["Si", 0.9544, 0.2924, 0.9854]]}, "structure_after_r2scan": {"lattice_angstrom": [[11.45, -0.051, 0.032], [-0.051, 11.862, -0.203], [0.032, -0.203, 11.809]], "sites_fractional": [["O", 0.4053, 0.7867, 0.0837], ["O", 0.0139, 0.1085, 0.7701], ["O", 0.03, 0.9672, 0.0868], ["O", 0.5963, 0.2981, 0.0553], ["Al", 0.2715, 0.2804, 0.6128], ["O", 0.7998, 0.1296, 0.7224], ["O", 0.2319, 0.0759, 0.9349], ["Al", 0.0478, 0.4194, 0.1837], ["Si", 0.1014, 0.0681, 0.6696], ["Al", 0.6845, 0.9304, 0.4811], ["O", 0.3788, 0.2418, 0.1161], ["Al", 0.0989, 0.0275, 0.4318], ["Al", 0.1426, 0.782, 0.3567], ["O", 0.425, 0.0374, 0.737], ["Al", 0.8651, 0.7935, 0.6055], ["O", 0.8516, 0.2568, 0.4205], ["Al", 0.8941, 0.0353, 0.0366], ["Si", 0.926, 0.65, 0.2667], ["Al", 0.1468, 0.8374, 0.792], ["Al", 0.6965, 0.5464, 0.6189], ["O", 0.4402, 0.8302, 0.6555], ["O", 0.064, 0.9156, 0.3294], ["O", 0.8156, 0.8565, 0.7427], ["O", 0.799, 0.6327, 0.3251], ["Al", 0.7461, 0.999, 0.7516], ["Si", 0.1301, 0.7042, 0.5917], ["O", 0.5617, 0.2291, 0.6818], ["O", 0.6233, 0.7955, 0.4144], ["O", 0.8242, 0.941, 0.1495], ["O", 0.3903, 0.199, 0.5321], ["O", 0.2864, 0.3625, 0.953], ["Al", 0.2941, 0.0018, 0.8256], ["O", 0.9897, 0.1502, 0.0102], ["Si", 0.5432, 0.4592, 0.4193], ["Si", 0.484, 0.9528, 0.6316], ["O", 0.5058, 0.3843, 0.5281], ["Si", 0.3837, 0.3582, 0.8573], ["Si", 0.8804, 0.8441, 0.8706], ["O", 0.0691, 0.3537, 0.0407], ["O", 0.1781, 0.9677, 0.728], ["O", 0.8214, 0.8891, 0.5075], ["O", 0.2491, 0.0209, 0.4495], ["O", 0.6168, 0.1934, 0.4685], ["O", 0.2102, 0.7294, 0.7072], ["O", 0.9872, 0.3076, 0.2508], ["Al", 0.7578, 0.0597, 0.2309], ["Si", 0.1284, 0.4724, 0.491], ["O", 0.9516, 0.2781, 0.6421], ["O", 0.9179, 0.2879, 0.8599], ["O", 0.4222, 0.6412, 0.7994], ["O", 0.7488, 0.104, 0.0647], ["O", 0.2961, 0.8561, 0.853], ["Si", 0.3454, 0.8542, 0.189], ["Al", 0.7764, 0.8032, 0.0953], ["O", 0.773, 0.6741, 0.5736], ["O", 0.6336, 0.5668, 0.749], ["Si", 0.9593, 0.2087, 0.3329], ["O", 0.8293, 0.7608, 0.9617], ["O", 0.4593, 0.8768, 0.277], ["O", 0.9057, 0.7632, 0.1845], ["O", 0.5143, 0.0843, 0.043], ["Al", 0.7238, 0.2537, 0.1103], ["Al", 0.8918, 0.3572, 0.539], ["O", 0.9739, 0.5442, 0.1922], ["Al", 0.6385, 0.0174, 0.9885], ["O", 0.0361, 0.0111, 0.5637], ["O", 0.2198, 0.3742, 0.5195], ["O", 0.6283, 0.0478, 0.8439], ["O", 0.7661, 0.426, 0.5767], ["O", 0.4555, 0.2313, 0.8941], ["O", 0.2129, 0.411, 0.1915], ["O", 0.9023, 0.0926, 0.2699], ["O", 0.702, 0.1982, 0.2467], ["O", 0.1248, 0.5695, 0.5905], ["Al", 0.5452, 0.7599, 0.0436], ["Al", 0.2896, 0.471, 0.305], ["Al", 0.5284, 0.145, 0.7889], ["Si", 0.4883, 0.2168, 0.0333], ["O", 0.631, 0.9635, 0.6285], ["O", 0.3967, 0.1282, 0.32], ["Al", 0.9713, 0.9065, 0.211], ["Si", 0.5931, 0.8484, 0.2902], ["O", 0.4864, 0.4495, 0.8745], ["Al", 0.2292, 0.3086, 0.0763], ["O", 0.0082, 0.7609, 0.631], ["Al", 0.1295, 0.0745, 0.0423], ["O", 0.1942, 0.768, 0.4923], ["O", 0.1853, 0.174, 0.1419], ["O", 0.1826, 0.5324, 0.3807], ["Al", 0.7107, 0.6697, 0.4358], ["Si", 0.3704, 0.0831, 0.4436], ["O", 0.0184, 0.833, 0.862], ["Al", 0.3221, 0.1191, 0.1922], ["O", 0.1953, 0.1641, 0.6492], ["O", 0.9985, 0.4301, 0.469], ["O", 0.297, 0.9773, 0.157], ["O", 0.6035, 0.5713, 0.4836], ["O", 0.0198, 0.6966, 0.3556], ["O", 0.8394, 0.974, 0.9088], ["O", 0.4314, 0.4853, 0.3417], ["Si", 0.9162, 0.2043, 0.7461], ["O", 0.6391, 0.8757, 0.0151], ["O", 0.8454, 0.3221, 0.0664], ["O", 0.6437, 0.7688, 0.1844], ["Al", 0.7032, 0.2711, 0.3781], ["Si", 0.5339, 0.5765, 0.8457], ["Al", 0.3575, 0.7555, 0.7521], ["O", 0.2487, 0.7798, 0.2512], ["O", 0.0709, 0.164, 0.3951], ["O", 0.642, 0.3972, 0.3455], ["Si", 0.5274, 0.2533, 0.5551], ["O", 0.5767, 0.643, 0.9614], ["O", 0.4656, 0.9977, 0.5039], ["O", 0.3416, 0.3362, 0.7312], ["O", 0.6701, 0.9686, 0.3235], ["Si", 0.9551, 0.2839, 0.9908]]}, "run_times": ["r²SCAN and HSE06 on the channel in our DFT code, 2 runs (3 to 12 atoms): 8 to 30 s each on 16 vCPUs (AMD EPYC, Intel Xeon).", "melt, quench and vibrations of the glass with PET-MAD, 6 runs (116 atoms): 2,317 to 2,415 s each on 4 vCPUs (AMD EPYC).", "r²SCAN relaxation of the glass in our DFT code, 6 runs (116 atoms): 118 to 211 s each on 16 vCPUs (AMD EPYC, Intel Xeon).", "levels of the glass in our DFT code, once with HSE06 and twice with dielectric-dependent PBE0, 6 runs (116 atoms): 167 to 314 s each on 16 vCPUs (AMD EPYC, Intel Xeon).", "melt and quench of the film with PET-MAD, 16 runs (147 atoms): 955 to 2,383 s each on 4 vCPUs (AMD EPYC, Intel Xeon).", "relaxation of the sheet on the film with PET-MAD and D3, 16 runs (183 atoms): 192 to 834 s each on 4 vCPUs (AMD EPYC, Intel Xeon).", "r²SCAN+rVV10 relaxation of the stack in our DFT code, 16 runs (183 atoms): 45 to 253 s each on 16 vCPUs (AMD EPYC, Intel Xeon)."]}